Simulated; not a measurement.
{"formula": "SnGeO4", "space_group": "Cmmm", "property": "point defect", "of": {"defect": "Tm on Sn's site"}, "method": {"name": "r²SCAN supercell at one k-point, searched from several starting structures in PBEsol, corrected for its size, and set against HSE06's band edges, with the 4f electrons of Tm held in the core, as many as Tm³⁺ has", "program": "VASP 6.6.1, with our DFT code for the band edges and the permittivity, and pydefect 0.10.1 for the correction", "known_error": "This sort of defect wasn't checked systematically, but donors' levels deeper than 0.1 eV were 0.4 eV from measured ones on average, and anion vacancies' 0.6 eV; any level at which the 4f shell of Tm gains or loses an electron is missing, and so is any charge that needs one, and localised holes were up to 0.8 eV too deep; formation energies were 0.5 eV off for Schottky and Frenkel pairs, nearly all in halides, and a like calculation of neutral oxygen vacancies was 0.8 eV off."}, "notes": ["Charges from +1 to −1 were calculated, in a supercell of 78 atoms whose images lie 9.7 Å apart. There, at one mean-value k-point, away from Γ, VASP relaxed six defect structures with PBEsol, and then, with r²SCAN, the best at each charge that the defect held. A relaxation stops, often at its first step in the second functional, once it is predicted to gain under 4 meV more in the first or 8 meV in the second, and that gain is counted. One that runs out of steps may have up to 50 meV left. The size correction (after Kumagai and Oba) uses a static permittivity of 11.7 to 13.8 by axis.", "The 4f electrons of Tm are held in the core, so any band edge, level or trapping that they would bring is left out.", "The remaining notes are on the crystal's structure and ground state.", "The gap of an oxide of Zn, Cd, In or tetravalent Sn in r²SCAN is often half the real one."], "caution": "Some of these results are doubtful; see the notes after them.", "values": {"host_band_gap_eV": 2.97, "stable_charges": [0, -1], "further_charges_may_be_stable": true, "transition_levels": [{"charges": "0/-1", "above_valence_band_eV": 0.78, "below_conduction_band_eV": 2.19, "kind": "hole localised at the defect"}], "formation_energy_with_fermi_level_at_valence_band_top_eV": {"0": 3.01, "-1": 3.79}, "formation_energy_with_fermi_level_in_mid_gap_eV": 2.31, "growth_for_these_energies": {"favours_the_defect": "most", "chemical_potentials_from_elements_at_0_K_eV": {"Tm": -8.94, "Sn": -3.41}, "in_equilibrium_with": ["the phases into which the crystal would decompose, in its place", "O₂ gas at 1000 K and 1 bar", "solid Tm₂Ge₂O₇ (structure by analogy)"]}, "unpaired_electrons_outside_4f_shells": {"0": 1, "-1": 0}, "capture_of_a_carrier": {"charge_before": 0, "captures": "electron", "zero_phonon_line_eV": 2.19, "relaxation_energy_eV": 1.1, "mean_phonon_energy_meV": 57, "huang_rhys_factor": 19.3, "classical_barrier_to_nonradiative_capture_eV": 0.27, "emission_peak_if_radiative_eV": 1.09, "emission_width_at_300_K_eV": 0.66}}, "structure": {"cell": {"a": 6.428, "b": 6.545, "c": 3.043}, "sites": [["Sn", "2a", 0, 0, 0], ["Ge", "2c", 0.5, 0, 0.5], ["O", "4h", 0.2084, 0, 0.5], ["O", "4i", 0, 0.3166, 0]], "relaxed_in": "r²SCAN", "starting_structure": "a calculated one from the Open Quantum Materials Database"}, "ground_state": {"method": "r²SCAN", "program": "our DFT code", "energy_above_hull_meV_per_atom": 51, "magnetic_order": "none"}, "notes_on_the_results": {"notes": ["Aligned by the mean electrostatic potential, HSE06's valence-band top lies 0.91 eV below r²SCAN's, and its conduction-band bottom 0.23 eV above r²SCAN's, whose gap is 1.82 eV with the supercell's settings. These values leave out spin–orbit coupling, which hardly changes the ground state's gap. Unless it is said below, a deep level stays put while those edges move, so its depth changes by that edge's shift.", "At the level (0/−1) the hole is localised on a single O (one with 2 Ge and 1 Tm neighbours). Its energy is taken from the orbital that it empties, in the distorted cell with that orbital filled, since r²SCAN would spread it out, and moves with the valence-band top from r²SCAN to HSE06. It isn't known whether the defect can turn positive, since no starting structure put a second hole into the first one's distortion.", "At a charge of −1, it has 6 O at 2.13 to 2.17 Å, where Sn had 6 O at 2.03 to 2.07 Å. At a charge of 0 the defect has the localised hole. 77% of its orbital is on one O. The O's 2 bonds to Ge, of 1.89 Å, lengthen by 0.12 Å, and its bond to Tm, of 2.17 Å, lengthens by 0.13 Å.", "These energies put the crystal 51 meV per atom above its competing phases of other formulas, so it is taken as level with them, which narrows the chemical potentials' range or fixes them.", "At a charge of 0 the defect can capture an electron from the conduction-band bottom, which frees 2.19 eV. The atoms then move, by 2.9 amu^½ Å in mass-weighted distance, and give 1.10 eV to phonons, so the emission peaks at 1.09 eV. Of that relaxation, 0.33 eV is the correction for the cell's size, mostly for the ions' polarisation beyond it. The motion and its forces are only those within the cell. By the forces that set off that motion, the phonons' mean energy is 57 meV, and so the Huang–Rhys factor is 19. That makes the band 0.59 eV wide at half its height in the cold, and 0.66 eV at 300 K. The two states' parabolas cross 0.27 eV up, which is the classical barrier to capture without light. Any error in HSE06's gap passes into these energies. Stiff modes rule the phonons' mean energy, so the Huang–Rhys factor is a lower bound. This isn't the light of a transition within Tm's own d or f shells, which wasn't calculated. In our tests in GaN, this method's emission peaks were 0.15 to 0.9 eV too low.", "By this method a hole also traps itself in the perfect crystal, by 0.30 eV, so no more than the rest of its depth binds it to the defect.", "O₂ is taken as no richer than at 1000 K and 1 bar, and all else is at 0 K. No growth is in equilibrium with so unstable a crystal. Its own atoms' chemical potentials are on average 0.05 eV higher than those that are used, and one element's may be several times that, which would shift the formation energies, but not the levels.", "Only the nearest neighbours are listed, so longer bonds may be left out. HSE06 often makes so wide a gap too narrow, by a few tenths of an eV or, in the widest, by over 2 eV, so levels may lie further from one edge or both than is given, and one just inside the true gap may be missed. The edges' error also passes into the formation energies of charged states, and of those with a shallow or localised carrier."]}, "run_times": {"this_property": ["Our DFT code, r²SCAN single point (6 atoms, 128 k-points): 4 s on 4 vCPUs (Intel Xeon 6975P-C).", "Our DFT code, HSE06 single point (6 atoms, 128 k-points): 8 s on 16 vCPUs (Intel Xeon).", "Our DFT code, r²SCAN single point with band energies (6 atoms, 432 k-points, bands at 4 k-points): 6 s on 4 vCPUs (Intel Xeon 6975P-C).", "Our DFT code, r²SCAN DFPT Γ-point phonons, permittivity and Born charges with their ground state (6 atoms, 216 k-points, further k-points of its own for the field's response): 48 s on 4 vCPUs (Intel Xeon 6975P-C).", "pydefect, finite-size charge corrections, 12 runs: 2 s each on 4 vCPUs, summing to 24 s.", "Its runs, timed or not, include those on the perfect crystal, and any on an element, but not those behind its hull of competing phases."]}}